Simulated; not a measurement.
{"formula": "Ga2TiO5", "space_group": "C2/c", "property": "effective masses", "method": {"name": "r²SCAN without spin–orbit coupling or phonons, as the bare bands' conductivity masses, averaged over each edge's carriers at 300 K", "program": "The DFT code and BoltzTraP2 26.3.1", "known_error": "In our tests against HSE06 with spin–orbit coupling, r²SCAN's mean masses were 8% off for the electrons of 12 semiconductors and 13% off for the holes of nine, which were mostly too light."}, "notes": ["A carrier's mass is the harmonic mean over directions.", "The distance to the next band is the least at one k-point, among the states within 0.1 eV of the edge.", "Coordinates of k are in the reciprocal axes of the conventional cell.", "The remaining notes are on the crystal's structure and ground state.", "The gap in r²SCAN is typically 20 to 30% too narrow, by our tests."], "caution": "The crystal's structure or ground state is in some doubt; see the notes after the results.", "structure": {"cell": {"a": 9.965, "b": 4.98, "c": 6.964, "beta": 110.38}, "sites": [["Ga", "8f", 0.1367, 0.4977, 0.2265], ["Ti", "4a", 0, 0, 0], ["O", "4e", 0, 0.8021, 0.25], ["O", "8f", 0.0855, 0.3348, 0.4497], ["O", "8f", 0.185, 0.1546, 0.1494]], "relaxed_in": "r²SCAN", "starting_structure": "a calculated one from the Alexandria database"}, "values": {"electron_mass_mₑ": 1.5, "electron_masses_by_direction_mₑ": {"along b": 0.94, "along c": 1.1, "normal to the bc plane": 43}, "electron_density_of_states_mass_mₑ": 3.6, "effective_density_of_conduction_states_at_300_K_per_cm3": 1.7e+20, "conduction_bottom_at": "zone-boundary point k = (0.5, 0.5, 0)", "distance_to_the_next_conduction_band_eV": 0.51, "hole_mass_mₑ": 2.1, "hole_masses_by_direction_mₑ": {"at 20° from [10−1]": 1.1, "along b": 2.7, "along [101]": 5.8}, "hole_density_of_states_mass_mₑ": 5.0, "effective_density_of_valence_states_at_300_K_per_cm3": 2.8e+20, "valence_top_at": "Γ", "distance_to_the_next_valence_band_eV": 0.0}, "ground_state": {"method": "r²SCAN", "program": "dft", "energy_above_hull_meV_per_atom": 64, "magnetic_order": "none"}, "notes_on_the_results": {"notes": ["The remaining notes are on the crystal's structure and ground state.", "Another structure of this formula, one from the Materials Project in space group P2_1, lies 24 meV per atom below the crystal."]}, "run_times": {"this_property": ["r²SCAN single point with band energies, 5 runs (16 atoms, 72 k-points): from 8 s (bands at 112 k-points) to 13 s (bands at 292 k-points) on 16 vCPUs (AMD EPYC), summing to 50 s.", "BoltzTraP2, band interpolation and Boltzmann transport (16 atoms, 7 bands, 627 irreducible k-points): 15 s on 4 vCPUs (Intel Xeon).", "Together these used 14 vCPU-minutes."]}}